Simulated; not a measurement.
{"formula": "Sc3IrGa2AlGe2", "space_group": "Amm2", "property": "plasma frequency and Fermi velocity", "method": {"name": "r²SCAN", "program": "The DFT code and BoltzTraP2 26.3.1", "known_error": "In our tests on 28 metals, its plasma frequencies missed the measured ones by 13% in the median and were mostly too high, most of all in the magnets Fe and FeSn, at 1.7 and 2.6 times the measured."}, "notes": ["BoltzTraP2 interpolated the bands from 225 irreducible k-points. The sums over the Fermi surface are at 300 K, without spin–orbit coupling. The plasma frequency is Drude's, unscreened. All electrons are taken to have one mean free path λ, which isn't calculated. Correlations that make electrons heavier are left out."], "values": {"plasma_frequency_eV": 2.78, "rms_fermi_velocity_1e5_m_per_s": 4.43, "resistivity_times_mean_free_path_1e-16_ohm_m2": 29.4, "lowest_plasma_frequency_eV": 2.65, "highest_plasma_frequency_eV": 3.02, "resistivity_times_mean_free_path_along_best_axis_1e-16_ohm_m2": 21.2, "resistivity_times_mean_free_path_along_worst_axis_1e-16_ohm_m2": 36.9}, "structure": {"cell": {"a": 4.062, "b": 11.586, "c": 6.636}, "sites": [["Sc", "2a", 0, 0, 0], ["Sc", "4d", 0, 0.207, 0.3826], ["Ir", "2a", 0, 0, 0.5838], ["Ga", "4e", 0.5, 0.1212, 0.7063], ["Al", "2b", 0.5, 0, 0.355], ["Ge", "4e", 0.5, 0.1648, 0.0896]], "relaxed_in": "r²SCAN", "starting_structure": "a calculated one from the Open Quantum Materials Database"}, "ground_state": {"method": "r²SCAN", "program": "dft", "energy_above_hull_meV_per_atom": 0, "magnetic_order": "none"}, "notes_on_the_results": {"notes": ["The plasma frequency is 3.02 eV along a, 2.65 along c and 2.65 along b, with a root mean square of 2.78. On their own k-mesh, these sums have 0.26 states per eV and atom at the Fermi level.", "The resistivity times λ is 21.2 × 10⁻¹⁶ Ω m² along a, 35.7 along c and 36.9 along b, with a harmonic mean of 29.4."]}, "run_times": {"this_property": ["r²SCAN single point with band energies (9 atoms, 288 k-points, bands at 92 k-points): 33 s on 4 vCPUs (AMD EPYC).", "r²SCAN single point with band energies, 2 runs (9 atoms, 288 k-points): 20 s (bands at 225 k-points) and 25 s (bands at 320 k-points) on 16 vCPUs (AMD EPYC).", "BoltzTraP2, band interpolation and Boltzmann transport, 2 runs (9 atoms, 6 bands): 6 s (92 irreducible k-points) and 7 s (225 irreducible k-points) on 4 vCPUs (Intel Xeon).", "Together these used 15 vCPU-minutes."]}}